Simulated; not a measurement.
{"formula": "CaAg2Ga3", "space_group": "C2/m", "property": "electric field gradients and quadrupole couplings", "method": {"name": "r²SCAN", "program": "dft", "known_error": "In our tests on 74 crystals, 83 quadrupole couplings of various elements lay typically 10% from the measured ones, and within 25% four times in five, though small ones can be far off."}, "notes": ["The gradients are for atoms at rest. Vzz is the tensor's principal value of largest size. A coupling is the size of eQVzz/h, for the isotope's tabulated quadrupole moment Q (Stone, IAEA, INDC(NDS)-0833, 2021). A site's number counts its element's sites in the structure's order."], "caution": "Some of these results are doubtful; see the notes after them.", "values": {"sites": {"Ca": {"Vzz_1e21_V_per_m2": 1.31, "asymmetry": 0.76, "isotope": "43Ca", "quadrupole_coupling_size_MHz": 1.3, "highest_NQR_line_MHz": 0.26}, "Ag1": {"Vzz_1e21_V_per_m2": -1.74, "asymmetry": 0.85}, "Ag2": {"Vzz_1e21_V_per_m2": -3.12, "asymmetry": 0.49}, "Ga1": {"Vzz_1e21_V_per_m2": -3.4, "asymmetry": 0.01, "Vzz_axis": "at 78° to its shortest bond (to Ga)", "isotope": "69Ga", "quadrupole_coupling_size_MHz": 14.1, "highest_NQR_line_MHz": 7.03}, "Ga2": {"Vzz_1e21_V_per_m2": -5.81, "asymmetry": 0.67, "Vzz_axis": "along c", "isotope": "69Ga", "quadrupole_coupling_size_MHz": 24.0, "highest_NQR_line_MHz": 12.9}, "Ga3": {"Vzz_1e21_V_per_m2": 1.99, "asymmetry": 0.84, "Vzz_axis": "towards a neighbouring Ag", "isotope": "69Ga", "quadrupole_coupling_size_MHz": 8.22, "highest_NQR_line_MHz": 4.57}}}, "structure": {"cell": {"a": 16.785, "b": 4.338, "c": 6.8, "beta": 109.81}, "sites": [["Ca", "4i", 0.115, 0, 0.166], ["Ag", "4i", 0.2375, 0, 0.6682], ["Ag", "4i", 0.4807, 0, 0.1908], ["Ga", "4i", 0.0722, 0, 0.6505], ["Ga", "4i", 0.3073, 0, 0.0861], ["Ga", "4i", 0.3616, 0, 0.4991]], "relaxed_in": "r²SCAN", "starting_structure": "a calculated one from the Alexandria database"}, "ground_state": {"method": "r²SCAN", "program": "dft", "energy_above_hull_meV_per_atom": 115, "magnetic_order": "none"}, "notes_on_the_results": {"notes": ["At Ga1, a coarser mesh of k-points changes the gradient by 6%.", "At Ga3, a coarser mesh of k-points changes the gradient by 10%.", "By Löwdin's projections, Ga1's p orbital along the axis of Vzz holds 0.85 electrons, and the two across it 0.69 each on average; Ga2's p orbital along the axis of Vzz holds 0.86 electrons, and the two across it 0.71 each on average; Ga3's p orbital along the axis of Vzz holds 0.79 electrons, and the two across it 0.81 each on average. These counts move charge from anions to cations, so they compare only between sites with like neighbours, and to about 0.03 electron. In our tests an imbalance of under 0.2 electron followed the gradient poorly.", "At Ca, Ag1 and Ag2, a coarser mesh of k-points may change the gradient by up to a quarter, or by 0.04 × 10²¹ V/m² where it is small.", "Where the asymmetry is near 1, Vzz's sign and axis say little."]}, "run_times": {"this_property": ["r²SCAN single point with electric field gradients, 2 runs (12 atoms): 45 s (800 k-points) and 60 s (432 k-points) on 16 vCPUs (Intel Xeon).", "r²SCAN single point (12 atoms, 432 k-points): 16 s on 16 vCPUs (AMD EPYC).", "Together these used 32 vCPU-minutes."]}}